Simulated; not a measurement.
{"formula": "Co3Pt5", "space_group": "Cmmm", "property": "surface energy and work function", "of": {"face": "(1 1 0)", "terminations": ["CoPt, with CoPt at 1.32 Å and CoPt at 2.64 Å beneath it as cut", "2 Pt, with CoPt at 1.39 Å beneath it as cut"]}, "method": {"name": "r²SCAN on a slab", "program": "dft", "known_error": "In our r²SCAN tests on four faces of Fe and Ni, work functions were 0.25 to 1.0 eV too low, and Fe's mean surface energy matched measurement; other magnets' are untested."}, "notes": ["The slab was started in the crystal's magnetic order, and no other was tried at the face.", "The surface stress is rough: in our test on one face of a metal, it went from 0.8 to 1.9 N/m with the mesh and the thickness.", "The moments are sizes, for each element's outermost atoms, however deep those lie. Each is within a sphere whose radius is about 0.4 of its atom's shortest bond, so a change in that bond at the face changes the value by that alone.", "The cut breaks 33.9 Co–Pt (2.70 to 2.78 Å) and 24.2 Pt–Pt (2.71 to 2.77 Å) bonds per nm², for the two new faces together.", "The slab's two sides differ, so its energy and stress are their means, and any pair of numbers is in the order of the terminations.", "The slab is bare and stoichiometric. A learned potential (PET-OMat) chose its cut and starting positions, from which r²SCAN relaxed it, with its middle held. A reconstruction may have been missed, and no other thickness was tried.", "The values leave out spin–orbit coupling.", "The remaining notes are on the crystal's structure and ground state.", "r²SCAN puts the magnetic metals Cr, Fe and Co too low in energy beside many of their compounds, so one that has been made can seem unstable, most of all where that element is among its competing phases.", "r²SCAN can give a metal moments that are too large, or that the real one lacks, and can choose the wrong order."], "caution": "The crystal's structure or ground state is in some doubt; see the notes after the results.", "values": {"mean_surface_energy_J_per_m2": 2.12, "work_function_eV": [4.66, 4.96], "mean_tensile_surface_stress_averaged_over_directions_N_per_m": 2.1, "outer_atoms_move_out_from_slab_middle_A": [{"Co": -0.15, "Pt": -0.09}, {"Pt": -0.1}], "moment_within_spheres_of_topmost_atoms_μB": [{"Co": 2.26, "Pt": 0.43}, {"Co": 2.3, "Pt": 0.41}], "their_moment_within_spheres_in_the_crystal_μB": [{"Co": 2.24, "Pt": 0.4}, {"Co": 2.24, "Pt": 0.36}]}, "structure": {"cell": {"a": 7.619, "b": 7.713, "c": 3.814}, "sites": [["Co", "2a", 0, 0, 0], ["Co", "4j", 0, 0.25, 0.5], ["Pt", "2b", 0.5, 0, 0], ["Pt", "4e", 0.25, 0.25, 0], ["Pt", "4h", 0.2369, 0, 0.5]], "relaxed_in": "r²SCAN", "starting_structure": "a calculated one, made by putting other elements into a structure from the Materials Project or the Crystallography Open Database and relaxing it with the learned potential PET-OMat", "slab": {"atoms": 16, "thickness_A": 10.8, "surface_cell": {"a": 3.81, "b": 5.42, "gamma": 90.0}}}, "ground_state": {"method": "r²SCAN", "program": "dft", "energy_above_hull_meV_per_atom": 16, "magnetic_order": "ferromagnetic"}, "notes_on_the_results": {"notes": ["Another cut of this face gives 2.1 J/m², as the mean of its two sides.", "The remaining notes are on the crystal's structure and ground state.", "Another structure of this formula, one from Alexandria in space group P4/mmm, lies 16 meV per atom below the crystal.", "Spin–orbit coupling takes the ground state's density of states at the Fermi level from 0.62 to 0.81 per eV per atom. So large a change may come from a sharp peak, and is then unreliable."]}, "run_times": {"this_property": ["The learned potential PET-OMat, first guess at the structure, which DFT may not use (8 atoms): 7 s on 4 vCPUs (Intel Xeon).", "The learned potential PET-OMat, screening and relaxations of candidate slabs, 3 runs (at most 96 atoms): from 36 s (1 face) to 3.4 min (12 faces) on 16 vCPUs (AMD EPYC), summing to 4.7 min.", "r²SCAN relaxation in a fixed cell, 4 runs (spin-polarised, cell with vacuum): from 81 s (24 atoms, 50 k-points, 5 steps) to 3.9 min (32 atoms, 35 k-points, 7 steps) on 16 vCPUs, summing to 9.6 min.", "r²SCAN single point, 7 runs (spin-polarised): from 47 s (8 atoms, 1,800 k-points) to 4.3 min (40 atoms, 60 k-points, cell with vacuum) on 16 vCPUs (AMD EPYC), summing to 15 min.", "r²SCAN single point (8 atoms, 1,800 k-points, spin-polarised): 4.1 min on 4 vCPUs (AMD EPYC).", "Together these used 8.1 vCPU-hours.", "These runs were for 4 cuts of its faces together."]}}